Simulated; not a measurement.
{"formula": "Ga8As7P", "space_group": "F-43m", "property": "point defect", "of": {"defect": "P on As's site", "site": ["As", "4a", 0, 0, 0]}, "method": {"name": "r²SCAN supercell at one k-point, searched from several starting structures in PBEsol, corrected for its size, and set against HSE06's band edges", "program": "VASP 6.6.1, with our DFT code for the band edges and the permittivity, and pydefect 0.10.1 for the correction", "known_error": "This sort of defect wasn't checked systematically, but donors' levels deeper than 0.1 eV were 0.4 eV from measured ones on average, and anion vacancies' 0.6 eV; formation energies were 0.5 eV off for Schottky and Frenkel pairs, nearly all in halides, and a like calculation of neutral oxygen vacancies was 0.8 eV off."}, "notes": ["Charges from +2 to −2 were calculated, in a supercell of 64 atoms whose images lie 11.3 Å apart. There, at one mean-value k-point, away from Γ, VASP relaxed twelve defect structures with PBEsol, and then, with r²SCAN, the best at each charge that the defect held. A relaxation stops, often at its first step in the second functional, once it is predicted to gain under 4 meV more in the first or 8 meV in the second, and that gain is counted. One that runs out of steps may have up to 50 meV left. The size correction (after Kumagai and Oba) uses a static permittivity of 13.2. Of two sites it is on the one that is lowest at a charge of 0, by 0.01 eV in PBEsol. Its other charges were started only there, and on another site its levels may differ.", "An electron that might trap itself beside it wasn't sought. Only the nearest neighbours are listed, so longer bonds may be left out.", "The remaining notes are on the crystal's structure and ground state.", "The gap in r²SCAN is typically 20 to 30% too narrow, by our tests."], "values": {"host_band_gap_eV": 1.49, "stable_charges": [0], "transition_levels": [], "formation_energy_with_fermi_level_at_valence_band_top_eV": {"0": 0.04}, "formation_energy_with_fermi_level_in_mid_gap_eV": 0.04, "growth_for_these_energies": {"favours_the_defect": "most", "chemical_potentials_from_elements_at_0_K_eV": {"P": -0.14, "As": 0.0}, "in_equilibrium_with": ["solid GaP from the Materials Project"]}}, "structure": {"cell": {"a": 11.278}, "sites": [["Ga", "16e", 0.1251, 0.1251, 0.1251], ["Ga", "16e", 0.6227, 0.6227, 0.6227], ["As", "4a", 0, 0, 0], ["As", "24g", -0.0001, 0.25, 0.25], ["P", "4b", 0.5, 0.5, 0.5]], "relaxed_in": "r²SCAN", "starting_structure": "an ordered model of a disordered alloy, made by putting other elements into a structure from the Materials Project or the Crystallography Open Database and relaxing it with the learned potential PET-OMat"}, "ground_state": {"method": "r²SCAN", "program": "our DFT code", "energy_above_hull_meV_per_atom": 3, "magnetic_order": "none"}, "notes_on_the_results": {"notes": ["Aligned by the mean electrostatic potential, HSE06's valence-band top lies 0.17 eV below r²SCAN's, and its conduction-band bottom 0.24 eV above r²SCAN's, whose gap is 1.08 eV with the supercell's settings. Unless it is said below, a deep level stays put while those edges move, so its depth changes by that edge's shift.", "The defect is neutral at every Fermi level, with no level in the gap.", "At a charge of 0, it has 4 Ga at 2.38 Å, where As had 4 Ga at 2.44 Å.", "These energies put the crystal 3 meV per atom above its competing phases of other formulas, which is within the functional's error, so it is taken as level with them, which narrows the chemical potentials' range or fixes them."]}, "run_times": {"this_property": ["Our DFT code, r²SCAN single point (16 atoms, 3×3×3 k-mesh): 8 s on 4 vCPUs (AMD EPYC).", "Our DFT code, HSE06 single point (16 atoms, 4×4×4 k-mesh): 50 s on 16 vCPUs (AMD EPYC).", "Our DFT code, r²SCAN single point with band energies (16 atoms, 4×4×4 k-mesh, bands at 4 k-points): 12 s on 4 vCPUs (AMD EPYC).", "Our DFT code, r²SCAN DFPT Γ-point phonons, permittivity and Born charges with their ground state (16 atoms, 4×4×4 k-mesh, 7×7×7 k-mesh for the density and further k-points of its own for the field's response): 97 s on 16 vCPUs (AMD EPYC).", "pydefect, finite-size charge corrections, 10 runs: 2 to 3 s each on 4 vCPUs, summing to 22 s.", "Its runs, timed or not, include those on the perfect crystal, and any on an element, but not those behind its hull of competing phases."]}}